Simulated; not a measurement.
{"formula": "BaTiO3", "space_group": "P4mm", "property": "a dopant's or impurity's charge states, levels and formation energy", "of": {"defect": "As on O's site", "site": ["O", "1b", 0.5, 0.5, 0.0394]}, "series": ["Guests on O's site in BaTiO3 (P4mm)", "As on O's site in different crystals"], "results": {"r²SCAN": {"method": {"name": "r²SCAN supercell at one k-point, searched from several starting structures in PBEsol, corrected for its size, and set against HSE06's band edges, with the energies of the states that are stable or nearly so from a larger supercell of 130 atoms", "program": "VASP 6.6.1 for the supercells and the alignment of the band edges, and our DFT code for the host's permittivities, gap in HSE06 and competing phases, with our own scripts for the search, the relaxations and the size correction", "known_error": "As it's run here, 23 levels of single acceptors were 0.20 eV from measured ones on average, or 48% of their mean depth, and mostly too deep. It gave no value for 1 more, which may be the harder ones. The tests of the method as it's run here weren't blind: the calculation, and our rules for which values count, were refined after results on those cases had been seen, though nothing was fitted to them. With earlier builds and no larger supercell, a blind test missed our pass mark on 15 acceptors, whose depths were 0.20 eV from measured ones on average (75% of the mean depth), and mostly too large. Formation energies were checked only for 8 interstitial 3d metals in Si, and were 0.43 eV (16%) from measured ones on average, and mostly too low.", "formation_energies": "They are VASP's, all lowered by 0.47 eV, which is our DFT code's difference from it on single points at a charge of +3, each with its own elements. That is because VASP's PAW files here are lighter. At a charge of +7 the shifted energy still lies about 0.52 eV above our DFT code's. The codes' difference can change with the guest's valence and bonds, so at another charge most of that shift may not apply."}, "values": {"host_band_gap_in_HSE06_eV": 3.31, "stable_charges": [7, 5, 3, 1, 0, -1], "transition_levels": [{"charges": "+7/+5", "above_valence_band_eV": 0.95, "below_conduction_band_eV": 2.36}, {"charges": "+5/+3", "above_valence_band_eV": 1.53, "below_conduction_band_eV": 1.78}, {"charges": "+3/+1", "above_valence_band_eV": 2.33, "below_conduction_band_eV": 0.98}, {"charges": "+1/0", "above_valence_band_eV": 2.33, "below_conduction_band_eV": 0.98}, {"charges": "0/-1", "above_valence_band_eV": 2.36, "below_conduction_band_eV": 0.95}], "formation_energy_with_fermi_level_at_valence_band_top_eV": {"+7": -7.54, "+6": -5.96, "+5": -5.63, "+4": -4.0, "+3": -2.58, "+2": -0.14, "+1": 2.08, "0": 4.41, "-1": 6.77}, "formation_energy_with_fermi_level_in_mid_gap_eV": 2.38, "growth_for_these_energies": {"favours_the_defect": "most", "chemical_potentials_from_elements_at_0_K_eV": {"As": -0.18, "O": -4.18}, "in_equilibrium_with": ["solid BaAs₂ from the Materials Project", "solid TiAs from the Materials Project"]}, "unpaired_electrons": {"+7": 0, "+5": 0, "+3": 0, "+1": null, "0": 1, "-1": 0}, "capture_of_a_carrier": {"charge_before": -1, "captures": "hole", "zero_phonon_line_eV": 2.36, "relaxation_energy_eV": 0.68, "mean_phonon_energy_meV": 61, "huang_rhys_factor": 11.1, "classical_barrier_to_nonradiative_capture_eV": 1.04, "emission_peak_if_radiative_eV": 1.68, "emission_width_at_300_K_eV": 0.53}}, "bader_charges": {"method": "Bader's partition of r²SCAN's density in our DFT code, on VASP's structures and spins, in units of e. They are usually much smaller than formal charges.", "by_the_cell's_charge": {"+7": {"guest": 2.6, "atom_that_it_replaces": -1.27, "nearest_neighbours": [{"element": "O", "count": 5, "mean_charge": -1.22, "in_the_perfect_crystal": -1.3}]}, "+5": {"guest": 1.51, "atom_that_it_replaces": -1.27, "nearest_neighbours": [{"element": "O", "count": 3, "mean_charge": -1.22, "in_the_perfect_crystal": -1.3}]}, "+3": {"guest": 0.66, "atom_that_it_replaces": -1.27, "nearest_neighbours": [{"element": "O", "count": 2, "mean_charge": -1.25, "in_the_perfect_crystal": -1.3}]}, "+1": {"guest": -0.33, "atom_that_it_replaces": -1.27, "nearest_neighbours": [{"element": "Ti", "count": 1, "mean_charge": 2.15, "in_the_perfect_crystal": 2.3}, {"element": "O", "count": 1, "mean_charge": -1.22, "in_the_perfect_crystal": -1.3}]}, "0": {"guest": -0.8, "atom_that_it_replaces": -1.27, "nearest_neighbours": [{"element": "Ba", "count": 4, "mean_charge": 1.53, "in_the_perfect_crystal": 1.57}, {"element": "Ti", "count": 2, "mean_charge": 2.17, "in_the_perfect_crystal": 2.3}]}, "−1": {"guest": -1.09, "atom_that_it_replaces": -1.27, "nearest_neighbours": [{"element": "Ba", "count": 4, "mean_charge": 1.51, "in_the_perfect_crystal": 1.57}, {"element": "Ti", "count": 2, "mean_charge": 2.12, "in_the_perfect_crystal": 2.3}]}}}, "second_code": {"method": "Our DFT code repeated the stable states in r²SCAN as single points on VASP's structures and spins, with its own PAW files and its own energies of the elements. It then searched each for a lower electronic state, with the spin free and the atoms held. The structures, the band edges, any change in a larger supercell and any hydrogen-like estimate are taken from the first calculation, so those aren't checked.", "levels_above_valence_band": {"(+7/+5)": {"VASP_eV": 0.95, "dft_eV": 1.11, "difference_as_percent_of_the_gap": 4.7}, "(+5/+3)": {"VASP_eV": 1.53, "dft_eV": 1.63, "difference_as_percent_of_the_gap": 3.2}, "(+3/+1)": {"VASP_eV": 2.33, "dft_eV": 2.4, "difference_as_percent_of_the_gap": 2.2}, "(+1/0)": {"VASP_eV": 2.33, "dft_eV": 2.44, "difference_as_percent_of_the_gap": 3.3}, "(0/−1)": {"VASP_eV": 2.36, "dft_eV": 2.39, "difference_as_percent_of_the_gap": 0.9}}, "formation_energy_from_the_elements_in_mid_gap": {"dft_eV": 6.38, "difference_as_percent": -6.9}, "search_by_charge": {"+7": "It found no state more than 0.05 eV lower.", "+5": "It found no state more than 0.05 eV lower.", "+3": "It found no state more than 0.05 eV lower.", "+1": "It found no state more than 0.05 eV lower.", "0": "It found no state more than 0.05 eV lower.", "−1": "It found no state more than 0.05 eV lower."}}, "g0w0": {"method": "Our DFT code ran G₀W₀ from r²SCAN, without spin–orbit coupling, on the host's own cell, with a k-mesh of 4×4×4, and on the defect's closed shells, with the supercell's 60 sites and one k-point. A closed shell's quasiparticle gives the level with the atoms held, and our own code corrects that for the cell's size, taking its charge as a point. VASP's energy of the relaxation that follows is added where an electron leaves, and subtracted where one arrives. A level that takes several electrons at once is the mean of its steps. These levels weren't converged in the cell's size or checked against measurements, and a d or f level can depend strongly on the functional from which G₀W₀ starts.", "host's_gap_eV": 3.32, "levels": {"(+5/+3)": {"r²SCAN's_level_as_percent_of_HSE06's_gap": 46, "G₀W₀'s_level_above_its_valence_band_eV": 1.44, "as_percent_of_its_gap": 43, "steps": [{"from_charge": 5, "to_charge": 4, "G₀W₀'s_level_with_the_atoms_held_eV": 3.3, "change_in_a_larger_supercell_eV": -0.02}, {"from_charge": 3, "to_charge": 4, "G₀W₀'s_level_with_the_atoms_held_eV": 0.51, "change_in_a_larger_supercell_eV": 0.01}]}, "(0/−1)": {"r²SCAN's_level_as_percent_of_HSE06's_gap": 71, "G₀W₀'s_level_above_its_valence_band_eV": 2.23, "as_percent_of_its_gap": 67, "steps": [{"from_charge": -1, "to_charge": 0, "G₀W₀'s_level_with_the_atoms_held_eV": 1.57, "r²SCAN's_relaxation_energy_eV": 0.68, "change_in_a_larger_supercell_eV": -0.02}]}}}}, "HSE06": {"method": {"name": "HSE06 supercell at one k-point, with the atoms relaxed from where r²SCAN left them after a search in PBEsol, and corrected for its size, with r²SCAN's changes of energy in a larger supercell of 130 atoms", "program": "Our DFT code, after the semilocal runs in VASP 6.6.1, with our own scripts for the search, the relaxations and the size correction", "known_error": "As it's run here, 22 levels of single acceptors were 0.12 eV from measured ones on average, or 29% of their mean depth. It gave no value for 2 more, which may be the harder ones. The tests of the method as it's run here weren't blind: the calculation, and our rules for which values count, were refined after results on those cases had been seen, though nothing was fitted to them."}, "values": {"host_band_gap_eV": 3.35, "stable_charges": [7, 5, 3, 1, -1], "further_charges_may_be_stable": true, "transition_levels": [{"charges": "+7/+5", "above_valence_band_eV": 1.31, "below_conduction_band_eV": 2.04}, {"charges": "+5/+3", "above_valence_band_eV": 1.62, "below_conduction_band_eV": 1.73}, {"charges": "+3/+1", "above_valence_band_eV": 2.47, "below_conduction_band_eV": 0.88}, {"charges": "+1/-1", "above_valence_band_eV": 2.48, "below_conduction_band_eV": 0.87}]}}, "DD-RSH-CAM": {"method": {"name": "DD-RSH-CAM supercell at one k-point, with the atoms relaxed from where r²SCAN left them after a search in PBEsol, and corrected for its size, with r²SCAN's changes of energy in a larger supercell of 130 atoms", "program": "Our DFT code, after the semilocal runs in VASP 6.6.1, with our own scripts for the search, the relaxations and the size correction", "known_error": "As it's run here, 20 levels of single acceptors were 0.53 eV from measured ones on average, or 122% of their mean depth, and mostly too deep. We count that as a miss. It gave no value for 4 more, which may be the harder ones. The tests of the method as it's run here weren't blind: the calculation, and our rules for which values count, were refined after results on those cases had been seen, though nothing was fitted to them."}, "values": {"stable_charges": null, "transition_levels": null}}}, "formation_energy_from_the_elements_in_mid_gap": {"about": "The guest comes from its element at 0 K, and any atom that it replaces returns to its own, so no compound limits their chemical potentials. The Fermi level is in the middle of HSE06's gap, and each method has its own lowest charge there. The elements have r²SCAN's structures and magnetic orders in each method, but for weak moments and moves worth under 0.05 eV, and any change that r²SCAN found in a larger supercell is added in each. Unless it's noted otherwise, the r²SCAN and rev-vdW-DF2 values are VASP's, shifted by our DFT code's difference from it on single points in r²SCAN. The HSE06 value comes from the same code and supercells as its levels, with no dispersion forces. The rev-vdW-DF2 value comes from single points in VASP on r²SCAN's structures and spins, at each charge within 0.5 eV of the lowest in r²SCAN. HSE06's and rev-vdW-DF2's formation energies haven't been checked against measurements. The shift of VASP's values is 0.47 eV downwards.", "r²SCAN": {"program": "VASP, shifted towards our DFT code", "charge": 3, "energy_eV": 6.38}, "HSE06": {"program": "our DFT code", "charge": 3, "energy_eV": 5.94, "by_charge_with_fermi_level_at_valence_band_top_eV": {"+7": -4.93, "+5": -2.31, "+3": 0.92, "+1": 5.86, "−1": 10.82}}, "rev-vdW-DF2": {"program": "VASP, shifted towards our DFT code", "charge": 3, "energy_eV": 6.4}, "agreement": {"on_the_sign": "they agree", "spread_eV": 0.46, "spread_as_percent_of_the_mean_size": 7}}, "explaining_quantities": {"about": "These are for the first supercell, and the charges that came out stable, except those whose energy is only an estimate. Each functional relaxes from the last one's structure, and stops once it's predicted to gain under 8 meV more (16 in r²SCAN, after its first step), so distances may be a few hundredths of an Å off its own minimum, or still the last one's. One k-point can split bonds that should be equal, by as much as 6% for a soft centre in a narrow gap, and so a splitting of that size doesn't show a real distortion. A guest's move off its site may be false too. Orbitals are Kohn–Sham ones at the supercell's one k-point, which misses the band edges, and count from that functional's own valence-band top with no correction for the cell's charge, so they aren't transition levels. The nearest atoms needn't all be bonded.", "host_band_edges_on_r²SCAN's_structure_with_the_mean_potentials_aligned": {"r²SCAN": {"valence_band_top_eV": 0.0, "conduction_band_bottom_eV": 2.18}, "HSE06": {"valence_band_top_eV": -0.72, "conduction_band_bottom_eV": 2.58}}, "r²SCAN": {"moments_and_shares": "within VASP's atomic spheres", "nearest_atoms_of_the_replaced_atom_Å": {"Ti": [1.85, 2.26]}, "by_charge": {"+7": {"nearest_atoms_Å": {"O": [1.77, 1.83, 1.86, 1.89]}, "guest_off_its_site_Å": 1.67, "largest_move_of_a_host_atom_Å": 2.33, "the_cell's_moment_μB": 0, "highest_filled_orbital": {"eV": -0.38, "percent_on_the_guest": 0}, "lowest_empty_orbital": {"eV": 2.26, "percent_on_the_guest": 20}}, "+5": {"nearest_atoms_Å": {"O": [1.88]}, "largest_move_of_a_host_atom_Å": 0.95, "the_cell's_moment_μB": 0, "highest_filled_orbital": {"eV": -0.34, "percent_on_the_guest": 0}, "lowest_empty_orbital": {"eV": 2.28, "percent_on_the_guest": 20}}, "+3": {"nearest_atoms_Å": {"O": [1.86], "Ti": [2.26]}, "guest_off_its_site_Å": 0.89, "largest_move_of_a_host_atom_Å": 0.8, "the_cell's_moment_μB": 0, "highest_filled_orbital": {"eV": 0.63, "percent_on_the_guest": 31}, "lowest_empty_orbital": {"eV": 2.53, "percent_on_the_guest": 1}}, "+1": {"is_settled": false, "nearest_atoms_Å": {"O": [1.95], "Ti": [2.31]}, "guest_off_its_site_Å": 0.18, "largest_move_of_a_host_atom_Å": 0.71, "the_cell's_moment_μB": 0, "highest_filled_orbital": {"eV": 1.28, "percent_on_the_guest": 42}, "lowest_empty_orbital": {"eV": 2.54, "percent_on_the_guest": 0}}, "0": {"nearest_atoms_Å": {"Ti": [2.33, 2.38], "O": [2.9]}, "guest_off_its_site_Å": 0.07, "largest_move_of_a_host_atom_Å": 0.42, "the_cell's_moment_μB": 1, "moment_on_the_guest_μB": 0.38, "highest_filled_orbital": {"eV": 1.26, "percent_on_the_guest": 40}, "lowest_empty_orbital": {"eV": 1.99, "percent_on_the_guest": 35}}, "-1": {"nearest_atoms_Å": {"Ti": [2.26, 2.32]}, "guest_off_its_site_Å": 0.08, "largest_move_of_a_host_atom_Å": 0.34, "the_cell's_moment_μB": 0, "highest_filled_orbital": {"eV": 1.33, "percent_on_the_guest": 38}, "lowest_empty_orbital": {"eV": 2.56, "percent_on_the_guest": 0}}}}, "HSE06": {"moments_and_shares": "Hirshfeld's and Voronoi's, in our DFT code", "nearest_atoms_of_the_replaced_atom_Å": {"Ti": [1.8]}, "by_charge": {"+7": {"nearest_atoms_Å": {"O": [1.77, 1.83]}, "guest_off_its_site_Å": 1.67, "largest_move_of_a_host_atom_Å": 2.3, "the_cell's_moment_μB": 0, "highest_filled_orbital": {"eV": -0.43, "percent_on_the_guest": 0}, "lowest_empty_orbital": {"eV": 3.83, "percent_on_the_guest": 7}}, "+5": {"nearest_atoms_Å": {"O": [1.77]}, "guest_off_its_site_Å": 0.68, "largest_move_of_a_host_atom_Å": 1.03, "the_cell's_moment_μB": 0, "highest_filled_orbital": {"eV": -0.39, "percent_on_the_guest": 5}, "lowest_empty_orbital": {"eV": 3.71, "percent_on_the_guest": 15}}, "+3": {"nearest_atoms_Å": {"O": [1.83]}, "guest_off_its_site_Å": 0.95, "largest_move_of_a_host_atom_Å": 0.84, "the_cell's_moment_μB": 0, "highest_filled_orbital": {"eV": 0.96, "percent_on_the_guest": 37}, "lowest_empty_orbital": {"eV": 3.92, "percent_on_the_guest": 4}}, "+1": {"nearest_atoms_Å": {"O": [1.92], "Ti": [2.32]}, "guest_off_its_site_Å": 0.15, "largest_move_of_a_host_atom_Å": 0.76, "the_cell's_moment_μB": 0, "highest_filled_orbital": {"eV": 1.71, "percent_on_the_guest": 50}, "lowest_empty_orbital": {"eV": 3.78, "percent_on_the_guest": 1}}, "-1": {"nearest_atoms_Å": {"Ti": [2.23, 2.35]}, "guest_off_its_site_Å": 0.11, "largest_move_of_a_host_atom_Å": 0.32, "the_cell's_moment_μB": 0, "highest_filled_orbital": {"percent_on_the_guest": 48}, "lowest_empty_orbital": {"eV": 3.9, "percent_on_the_guest": 1}}}}, "DD-RSH-CAM": {"moments_and_shares": "Hirshfeld's and Voronoi's, in our DFT code", "nearest_atoms_of_the_replaced_atom_Å": {"Ti": [1.78]}, "by_charge": {"+7": {"is_settled": false, "nearest_atoms_Å": {"O": [1.75, 1.8]}, "guest_off_its_site_Å": 1.69, "largest_move_of_a_host_atom_Å": 2.31, "the_cell's_moment_μB": 0, "highest_filled_orbital": {"eV": -0.38, "percent_on_the_guest": 0}, "lowest_empty_orbital": {"eV": 4.86, "percent_on_the_guest": 5}}, "+5": {"is_settled": false, "nearest_atoms_Å": {"O": [1.75]}, "guest_off_its_site_Å": 0.69, "largest_move_of_a_host_atom_Å": 1.1, "the_cell's_moment_μB": 0, "highest_filled_orbital": {"eV": -0.24, "percent_on_the_guest": 23}, "lowest_empty_orbital": {"eV": 4.65, "percent_on_the_guest": 15}}, "+3": {"is_settled": false, "guest_off_its_site_Å": 1.02, "largest_move_of_a_host_atom_Å": 0.88, "the_cell's_moment_μB": 0, "highest_filled_orbital": {"eV": 1.21, "percent_on_the_guest": 38}, "lowest_empty_orbital": {"eV": 4.85, "percent_on_the_guest": 8}}, "+1": {"is_settled": false, "nearest_atoms_Å": {"O": [1.89], "Ti": [2.31]}, "guest_off_its_site_Å": 0.13, "largest_move_of_a_host_atom_Å": 0.79, "the_cell's_moment_μB": 0, "highest_filled_orbital": {"eV": 2.04, "percent_on_the_guest": 52}, "lowest_empty_orbital": {"eV": 4.76, "percent_on_the_guest": 1}}, "-1": {"is_settled": false, "nearest_atoms_Å": {"Ti": [2.25, 2.37]}, "guest_off_its_site_Å": 0.12, "largest_move_of_a_host_atom_Å": 0.35, "the_cell's_moment_μB": 0, "highest_filled_orbital": {"eV": 2.06, "percent_on_the_guest": 50}, "lowest_empty_orbital": {"eV": 4.83, "percent_on_the_guest": 1}}}}}, "structure": {"host": {"relaxed_in": "r²SCAN", "relaxed_by": "our DFT code", "cell": {"a": 3.972, "c": 4.113}, "sites": [["Ba", "1a", 0, 0, 0], ["Ti", "1b", 0.5, 0.5, 0.4818], ["O", "1b", 0.5, 0.5, 0.0394], ["O", "2c", 0.5, 0, 0.5223]], "starting_structure": "a measured one from the Crystallography Open Database"}, "defect_in_r²SCAN": {"supercell_vectors_Å": [[-3.972, -7.944, -4.113], [3.972, -7.944, 4.113], [-7.944, 3.972, 4.113]], "the_16_nearest_atoms_from_the_guest_by_charge_Å": {"+7": [["O", -0.31, -0.67, 1.6], ["O", 1.49, -0.81, -0.47], ["O", 1.05, 1.2, 0.91], ["O", -1.85, -0.06, -0.17], ["O", -0.23, 0.04, -1.87], ["Ba", -0.57, 2.56, -0.55], ["Ti", 1.81, -0.47, 1.93], ["Ba", -0.53, -2.66, -0.4], ["Ti", 1.74, 0.08, -2.42], ["Ti", -2.45, -0.11, 1.81], ["O", -2.29, 1.72, 1.78], ["Ti", -2.36, -0.07, -2.44], ["O", 1.78, -2.31, 1.83], ["O", 1.71, 1.88, -2.35], ["O", -2.41, -2.35, 1.7], ["O", -2.32, 1.88, -2.42]], "+5": [["O", -0.97, 0.02, -1.5], ["O", -1.18, -0.33, 1.32], ["O", 0.51, 1.4, 1.15], ["Ti", 0.92, -0.35, 2.21], ["Ti", 0.77, -0.18, -2.62], ["Ba", -1.63, 2.27, -0.36], ["Ba", -1.53, -2.42, -0.39], ["O", 0.73, -2.14, 1.87], ["O", 0.68, 1.85, -2.34], ["O", 0.56, -2.07, -2.35], ["Ba", 2.67, 1.9, -0.32], ["O", 2.69, -0.13, 1.92], ["O", -3.43, -0.14, -0.29], ["O", 2.58, -0.15, -2.28], ["Ba", 2.66, -2.18, -0.36], ["Ti", -3.48, -0.11, 1.55]], "+3": [["O", -1.29, -0.52, 1.2], ["O", 0.53, 1.27, 1.25], ["Ti", 0.84, -0.85, 1.91], ["Ba", -1.86, 1.81, -0.84], ["Ti", 0.4, -0.49, -2.94], ["Ba", 2.54, 1.55, -0.69], ["O", 0.56, -2.59, 1.54], ["O", 2.59, -0.6, 1.58], ["O", -1.52, -0.46, -2.67], ["Ba", -1.62, -2.55, -0.75], ["O", 0.47, 1.5, -2.7], ["O", 0.46, 3.44, -0.55], ["O", 2.4, -0.46, -2.57], ["O", -3.5, -0.46, -0.6], ["O", 0.45, -2.41, -2.62], ["Ba", 2.49, -2.51, -0.69]], "+1, not settled": [["O", -1.38, -0.01, 1.38], ["Ti", 0.41, -0.03, 2.27], ["Ti", 0.09, 0.0, -2.46], ["Ba", -1.98, -2.12, -0.24], ["Ba", -1.97, 2.14, -0.23], ["O", -1.83, 0.0, -2.3], ["O", 2.08, -0.02, -2.1], ["O", 0.26, 2.03, 2.15], ["O", 0.28, -2.05, 2.15], ["Ba", 2.21, 2.05, -0.15], ["Ba", 2.25, -2.06, -0.16], ["O", 2.25, 0.0, 2.09], ["O", 0.17, 2.01, -2.33], ["O", 0.16, -2.03, -2.34], ["O", -3.83, 0.01, -0.1], ["O", 0.16, 3.89, -0.02]], "0": [["Ti", -0.02, 0.03, 2.33], ["Ti", -0.06, 0.02, -2.38], ["O", -1.95, 0.02, 2.15], ["O", 2.0, 0.02, -2.13], ["O", -1.96, 0.02, -2.17], ["O", 1.99, 0.03, 2.15], ["Ba", -2.1, -2.05, -0.07], ["Ba", 2.1, -2.08, -0.06], ["Ba", 2.08, 2.11, -0.03], ["Ba", -2.1, 2.1, -0.06], ["O", 0.0, 2.03, -2.2], ["O", 0.02, -2.01, -2.24], ["O", 0.03, -2.02, 2.23], ["O", 0.02, 2.05, 2.24], ["O", 0.02, -3.88, 0.04], ["O", -3.91, 0.03, 0.06]], "-1": [["Ti", 0.0, 0.01, 2.26], ["Ti", -0.05, 0.01, -2.32], ["Ba", 2.09, -2.07, -0.05], ["Ba", 2.08, 2.1, -0.03], ["Ba", -2.1, -2.08, -0.06], ["Ba", -2.09, 2.1, -0.06], ["O", 0.0, 2.02, -2.18], ["O", 2.03, 0.01, -2.19], ["O", 0.0, -2.0, -2.21], ["O", -2.01, 0.01, -2.22], ["O", 0.01, -2.01, 2.22], ["O", 2.02, 0.02, 2.22], ["O", -2.03, 0.02, 2.22], ["O", 0.01, 2.04, 2.23], ["O", 0.02, -3.89, 0.06], ["O", -3.91, 0.02, 0.07]]}}}, "notes": {"on all the methods": ["By its imaginary polar vibration the perfect crystal would distort at 0 K, and these numbers are for the undistorted form.", "Charges from +7 to −1 were calculated, in a supercell of 60 atoms whose images lie 9.8 Å apart. There, at one mean-value k-point, away from Γ, VASP relaxed 211 defect structures with PBEsol, and then, with r²SCAN, the best at each charge that the defect held. A relaxation stops, often at its first step in the second functional, once it is predicted to gain under 4 meV more in the first or 8 meV in the second (16 after its first step), and that gain is counted. One that runs out of steps may have up to 50 meV left. The size correction (after Kumagai and Oba) uses a static permittivity taken as 21 to over 200 by axis. In our DFT code's perturbation theory with r²SCAN a polar vibration is imaginary, at 130i cm⁻¹, so the crystal has no static permittivity of its own, and that vibration is taken as real and very soft. Of the structures in PBEsol, 100 began from random distortions on the reported site, at charges of +7, +6, +5, +4, +3, +2, +1, 0 and −1, and 24 of these came to no usable end. Where PBEsol left other forms near the best there, the lowest few were relaxed in r²SCAN too. Last, 18 in PBEsol began from the best structure of a nearby charge, which led to a lower state at a charge of +7. That stage, with its finds carried to nearby charges, lowered the first supercell's own state by 0.24 eV at +7. Since the first supercell's size can decide between close structures, two more of them, at charges of +7 and +5, were relaxed in r²SCAN in a larger one too. No clearly lower state came of that. Each of two sites of O had its own search through the charges. The numbers here are for the site O1, on which the defect costs least in r²SCAN, to within 0.05 eV, at a charge of 0.", "An element's sites are numbered in the order in which the structure lists them.", "Every value leaves out spin–orbit coupling, which in r²SCAN hardly changes the host's gap.", "The host was relaxed with its symmetry kept. On a coarser k-mesh that both codes took, VASP's gap with the supercell's PAW files differs from our DFT code's in HSE06 by −0.095 eV (−2.9%), and in DD-RSH-CAM by −0.104 eV (−2.4%). The conduction-band bottom is set by our DFT code's gap, so depths below it from VASP's cells would change by as much against VASP's own.", "DD-RSH-CAM's share of exact exchange comes from the electronic permittivity in r²SCAN, and wasn't made self-consistent. Fitted to the screening in the random-phase approximation on r²SCAN's bands, its inverse range is 1.45 Å⁻¹.", "The search can still miss a lower structure. In 91 settled defects of a random sample, twelve further random starting structures at each charge that they held lowered the least energy at some Fermi level by over 0.1 eV in 11, in r²SCAN's first supercell. The median of those falls was 0.4 eV (17% of the gap), and the largest 1.9 eV. Counting unstable charges too, 27 of 424 states fell by over 0.1 eV. This record's values include no such further random structures.", "At a charge of +7, the search's last stage replaced its earlier state, for a gain of under 0.5 eV. That earlier state could still be the lower in a larger supercell or a hybrid.", "To scale any error here, 0.1 eV is 3% of this crystal's gap in HSE06. The tests and other runs of ours that the methods' notes cite mostly used earlier builds of the programs."], "on r²SCAN": ["Aligned by the mean electrostatic potential, HSE06's valence-band top lies 0.73 eV below r²SCAN's, and its conduction-band bottom 0.40 eV above r²SCAN's, whose gap is 2.18 eV with the supercell's settings. Unless it is said below, a deep level stays put while those edges move, so its depth changes by that edge's shift.", "With r²SCAN, VASP also relaxed the states that are stable or nearly so in a larger supercell, of 130 atoms whose images lie 12.6 Å apart, and corrected them likewise. That changed their energies by −0.43 eV at +7, −0.14 eV at +6, −0.21 eV at +5, −0.23 eV at +4, −0.22 eV at +3, −0.13 eV at +2, −0.12 eV at +1, +0.02 eV at 0 and 0.00 eV at −1. The results include those changes, while the structures and the relaxation that follows a capture are the first cell's. Any other charge takes the change of the nearest one that was repeated. Counting from the valence-band top, the first cell alone gave (+7/+5) at 0.84 eV; (+5/+3) at 1.53 eV; (+3/0) at 2.25 eV; (0/−1) at 2.38 eV. A still larger cell might move (+7/+5), (+1/0) and the formation energy by up to as much again, either way.", "The level (+7/+5) takes more than one electron at once (negative U), and there the charge +6 lies 0.62 eV higher. The level (+5/+3) takes more than one electron at once (negative U), and there the charge +4 lies 0.11 eV higher. The level (+3/+1) takes more than one electron at once (negative U), and there the charge +2 lies 0.11 eV higher.", "At a charge of −1, it has 2 Ti at 2.26 to 2.32 Å and 4 Ba at 2.96 Å, where O had 2 Ti at 1.82 to 2.29 Å and 4 Ba at 2.81 Å. At a charge of 0, with one unpaired electron and 49% of the atoms' spin on one As, it has 2 Ti at 2.33 to 2.38 Å and 4 Ba at 2.94 to 2.97 Å, where O had 2 Ti at 1.82 to 2.29 Å and 4 Ba at 2.81 Å. At a charge of +1, it has 1 O at 1.95 Å and 1 Ti at 2.31 Å, where O had 1 Ti at 1.82 Å, and one O atom has moved 0.7 Å towards the defect's site. At a charge of +3, it has 2 O at 1.85 Å, where O had 1 Ti at 1.82 Å (of which 1 Ti is now 2.26 Å away), and lies 0.9 Å off the site, and one Ti atom has moved 0.8 Å away from the defect's site.", "At a charge of −1 the defect can capture a hole from the valence-band top, which frees 2.36 eV. The atoms then move, by 1.3 amu^½ Å in mass-weighted distance, and give 0.68 eV to phonons, so the emission peaks at 1.68 eV. Of that relaxation, 0.34 eV is the correction for the cell's size, mostly for the ions' polarisation beyond it. The motion and its forces are only those within the cell. By the forces that set off that motion, the phonons' mean energy is 61 meV, and so the Huang–Rhys factor is 11. That makes the band 0.48 eV wide at half its height in the cold, and 0.53 eV at 300 K. The two states' parabolas cross 1.0 eV up, which is the classical barrier to capture without light. Any error in HSE06's gap passes into these energies. Stiff modes rule the phonons' mean energy, so the Huang–Rhys factor is a lower bound. The hole is taken from its band's edge, though by this method it first traps itself in this crystal, by perhaps 0.20 eV, which would lower the zero-phonon line by as much. In our tests of an earlier version of this method in GaN, emission peaks were 0.15 to 0.9 eV too low, or 4 to 26% of its gap.", "The spin isn't settled, since in the first supercell, with two unpaired electrons the charge of +1 lies only about 0.02 eV higher than with none. At a charge of +7 the correction for the cell's size is 2.0 eV. It takes the charge as a point, and hasn't been tested here at so high a charge, so what rests on that state is less sure than usual.", "The levels on the other site are only for information, and are from r²SCAN's energies in the first supercell, counted from HSE06's valence-band top.", "O₂ is taken as no richer than at 1000 K and 1 bar, and all else is at 0 K. With the Fermi level less than 1.13 eV above the valence-band top its energy is below zero, so it would form until it had pushed the Fermi level back.", "The size correction reaches 2.0 eV in the first supercell, so the energy at a charge of +7 and +6 is less sure. The charge 0 is stable by only 0.01 eV, which is within this method's error, so it may not be stable at all. Its structure at a charge of +7 isn't described here, and may differ by bonds that are broken or made. In such a compound of Ti, HSE06's gap may be too wide as well as too narrow, and the levels' depths err with it. The edges' error also passes into the formation energies of charged states, and of those with a shallow or localised carrier.", "The chemical potentials rest on energies at 0 K in r²SCAN, by our DFT code, of the elements, the host and any competing phases, each relaxed within its symmetry and searched for lower magnetic states in small cells. Those phases were picked from lists of known and predicted crystals by earlier calculations and learned potentials' estimates, so one may have been missed. Unmeasured cells that seem to be only the host with a little of the guest weren't counted.", "The formation energy depends only on the difference between the two chemical potentials, and other pairs may give the same.", "Only the nearest neighbours are listed, so longer bonds may be left out."], "on HSE06": ["Our DFT code then relaxed the perfect cell and ten of the defect's structures in HSE06, on the same lattice. The perfect cell's atoms moved by up to 0.03 Å, which gained 0.16 eV, and the defect's structures were given the same moves beforehand. The valence-band top and the gap of 3.35 eV are HSE06's by our DFT code for the crystal's own cell, whose atoms were relaxed likewise, but on a k-mesh and with its symmetry kept. That widened the gap by 0.04 eV.", "At each structure's end our DFT code searched for a lower electronic state, with the net spin free. The atoms were held in that search, so it can miss a state that is lower only once they have moved. For the states that count it found none more than 0.03 eV lower.", "With r²SCAN, VASP also relaxed the states that are stable or nearly so in a larger supercell, of 130 atoms whose images lie 12.6 Å apart, and corrected them likewise. That changed their energies by −0.43 eV at +7, −0.14 eV at +6, −0.21 eV at +5, −0.23 eV at +4, −0.22 eV at +3, −0.13 eV at +2, −0.12 eV at +1, +0.02 eV at 0 and 0.00 eV at −1. HSE06 wasn't run in that cell, and its energies at those charges are given the same changes. A still larger cell might move a level by up to as much again, either way. Any other charge takes the change of the nearest one that was repeated.", "As the Fermi level rises through the gap, the defect's charge goes from +7 to +5, then +3, then +1, then −1. (+7/+5) lies 1.31 eV above the valence-band top and 2.04 eV below the conduction-band bottom. It takes more than one electron at once (negative U), and there the charge +6 lies 0.75 eV higher. (+5/+3) lies 1.62 eV above the valence-band top and 1.73 eV below the conduction-band bottom. It takes more than one electron at once (negative U), and there the charge +4 lies 0.23 eV higher. (+3/+1) lies 2.47 eV above the valence-band top and 0.88 eV below the conduction-band bottom. It takes more than one electron at once (negative U), and there the charge +2 lies 0.19 eV higher. (+1/−1) lies 2.48 eV above the valence-band top and 0.87 eV below the conduction-band bottom. It takes more than one electron at once, but there the charge 0 lies 0.05 eV higher, so near that a negative U isn't shown.", "Counting from the valence-band top, the study from r²SCAN's energies, in HSE06's gap of 3.31 eV on r²SCAN's structure, has (+7/+5) at 0.95 eV; (+5/+3) at 1.53 eV; (+3/+1) at 2.33 eV; (+1/0) at 2.33 eV; (0/−1) at 2.36 eV.", "At a charge of −1, it has 2 Ti at 2.23 to 2.35 Å and 4 Ba at 2.94 to 2.96 Å, where O had 2 Ti at 1.77 to 2.34 Å and 4 Ba at 2.82 Å. At a charge of +1, it has 1 O at 1.92 Å and 1 Ti at 2.32 Å, where O had 1 Ti at 1.77 Å, and one O atom has moved 0.8 Å towards the defect's site. At a charge of +3, it has 2 O at 1.82 Å, where O had 1 Ti at 1.77 Å (of which 1 Ti is now 2.26 Å away), and lies 1.0 Å off the site, and one Ti atom has moved 0.8 Å away from the defect's site.", "The defect's own relaxation in HSE06 gained 0.26 eV at +7, 0.27 eV at +6, 0.24 eV at +5, 0.22 eV at +4, 0.18 eV at +3, 0.14 eV at +2, 0.08 eV at +1, 0.16 eV at 0 and 0.10 eV at −1.", "The following capture's numbers are only for information, and aren't settled, since one of its two states isn't counted as stable. At a charge of −1 the defect can capture a hole from the valence-band top, which frees 2.43 eV. The atoms then move, by 1.8 amu^½ Å in mass-weighted distance, and give 0.85 eV to phonons, so the emission peaks at 1.58 eV. Of that relaxation, 0.36 eV is the correction for the cell's size, mostly for the ions' polarisation beyond it. The motion and its forces are only those within the cell. By the forces that set off that motion, the phonons' mean energy is 59 meV, and so the Huang–Rhys factor is 14. That makes the band 0.53 eV wide at half its height in the cold, and 0.59 eV at 300 K. The two states' parabolas cross 0.74 eV up, which is the classical barrier to capture without light. Any error in HSE06's gap passes into these energies. This capture is at the level (0/−1), 2.43 eV above the valence-band top and 0.91 eV below the conduction-band bottom. That isn't among the levels above, since the state at a charge of 0 misses being stable by 0.05 eV where it comes nearest. In that state, with one unpaired electron and 56% of the atoms' spin on one As, it has 2 Ti at 2.34 to 2.40 Å and 4 Ba at 2.93 to 3.00 Å, where O had 2 Ti at 1.77 to 2.34 Å and 4 Ba at 2.82 Å.", "At a charge of +7 the correction for the cell's size is 0.4 eV. It takes the charge as a point, and hasn't been tested here at so high a charge, so what rests on that state is less sure than usual.", "The levels on the other site are only for information, and are from r²SCAN's energies in the first supercell, counted from HSE06's valence-band top.", "In such a compound of Ti, HSE06's gap may be too wide as well as too narrow, and the levels' depths err with it.", "Only the nearest neighbours are listed, so longer bonds may be left out."], "on DD-RSH-CAM": ["Our DFT code then relaxed the perfect cell and ten of the defect's structures in DD-RSH-CAM, on the same lattice. The perfect cell's atoms moved by up to 0.04 Å, which gained 0.24 eV, and the defect's structures were given the same moves beforehand. The valence-band top and the gap of 4.31 eV are DD-RSH-CAM's by our DFT code for the crystal's own cell, whose atoms were relaxed likewise, but on a k-mesh and with its symmetry kept. That widened the gap by 0.05 eV. DD-RSH-CAM's share of exact exchange falls from 100% at short range to 18% at long range, which is the inverse of the crystal's electronic permittivity, and is half way between at 0.3 Å. Where a band edge is made of d levels whose shell isn't full, DD-RSH-CAM's gap can be far too wide: by 1 to 3 eV in the monoxides from MnO to NiO (Liu et al., 2020, J. Phys.: Condens. Matter 32, 015502). In our tests it is 0.7 eV too wide in TiO₂, whose shell is empty, and in LiCoO₂, whose cobalt has no moment, it is 6.5 eV where HSE06 gives 4.2.", "At each structure's end our DFT code searched for a lower electronic state, with the net spin free. The atoms were held in that search, so it can miss a state that is lower only once they have moved. For the states that count it found none more than 0.03 eV lower.", "With r²SCAN, VASP also relaxed the states that are stable or nearly so in a larger supercell, of 130 atoms whose images lie 12.6 Å apart, and corrected them likewise. That changed their energies by −0.43 eV at +7, −0.14 eV at +6, −0.21 eV at +5, −0.23 eV at +4, −0.22 eV at +3, −0.13 eV at +2, −0.12 eV at +1, +0.02 eV at 0 and 0.00 eV at −1. DD-RSH-CAM wasn't run in that cell, and its energies at those charges are given the same changes. A still larger cell might move a level by up to as much again, either way. Any other charge takes the change of the nearest one that was repeated.", "Its levels in DD-RSH-CAM aren't settled, since the perfect crystal itself gains 0.10 eV in that hybrid, on r²SCAN's lattice, by the distortion that the defect sets off.", "Counting from the valence-band top, the study from r²SCAN's energies, in HSE06's gap of 3.3 eV, has (+7/+5) at 0.95 eV; (+5/+3) at 1.53 eV; (+3/+1) at 2.33 eV; (+1/0) at 2.33 eV; (0/−1) at 2.36 eV. That puts (+7/+5) 2.36 eV, (+5/+3) 1.78 eV, (+3/+1) 0.98 eV, (+1/0) 0.98 eV and (0/−1) 0.95 eV below HSE06's conduction-band bottom.", "These further numbers aren't settled. By DD-RSH-CAM's own states, at +7, +6, +5, +4, +3, +2, +1, 0 and −1, (+7/+5) lies 1.93 eV above the valence-band top, (+5/+3) lies 2.06 eV below the conduction-band bottom, (+3/+1) lies 1.29 eV below the conduction-band bottom and (+1/−1) lies 1.28 eV below the conduction-band bottom."]}, "run_times": ["HSE06 single point, with a search for lower states, in our DFT code, 2 runs (60 atoms): 219 to 794 s each on 8 vCPUs (AMD EPYC).", "HSE06 relaxation, with a search for lower states, in our DFT code, 11 runs (60 atoms): 163 to 2,519 s each on 8 vCPUs (AMD EPYC, Intel Xeon).", "HSE06 band edges of the host in our DFT code (5 atoms): 8 s on 16 vCPUs (AMD EPYC).", "HSE06 relaxation of the host's own cell in our DFT code (5 atoms): 14 s on 8 vCPUs (AMD EPYC).", "HSE06 band edges of the host in our DFT code (5 atoms): 40 s on 8 vCPUs (Intel Xeon).", "DD-RSH-CAM single point, with a search for lower states, in our DFT code (60 atoms): 339 s on 8 vCPUs (AMD EPYC).", "DD-RSH-CAM relaxation, with a search for lower states, in our DFT code, 12 runs (60 atoms): 299 to 5,900 s each on 8 vCPUs (AMD EPYC, Intel Xeon).", "DD-RSH-CAM band edges of the host in our DFT code (5 atoms): 9 s on 16 vCPUs (AMD EPYC).", "DD-RSH-CAM relaxation of the host's own cell in our DFT code (5 atoms): 21 s on 8 vCPUs (AMD EPYC).", "DD-RSH-CAM band edges of the host in our DFT code (5 atoms): 21 s on 8 vCPUs (AMD EPYC).", "HSE06 single point of a reference in our DFT code, 2 runs (2 atoms): 10 to 57 s each on 8 vCPUs (AMD EPYC).", "r²SCAN single point, with a search for lower states, in our DFT code, 7 runs (60 atoms): 29 to 187 s each on 8 vCPUs (AMD EPYC, Intel Xeon).", "r²SCAN single point of a reference in our DFT code, 2 runs (2 atoms): 6 to 9 s each on 8 vCPUs (AMD EPYC).", "G₀W₀ of the host in our DFT code (5 atoms): 9 s on 16 vCPUs (AMD EPYC).", "G₀W₀ of a doped supercell in our DFT code, 3 runs (60 atoms): 115 to 145 s each on 16 vCPUs (Intel Xeon)."]}